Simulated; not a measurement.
{"formula": "MnSn2", "space_group": "I4/mcm", "property": "plasma frequency and Fermi velocity", "method": {"name": "r²SCAN", "program": "The DFT code and BoltzTraP2 26.3.1", "known_error": "In our tests on 28 metals, its plasma frequencies missed the measured ones by 13% in the median and were mostly too high, most of all in the magnets Fe and FeSn, at 1.7 and 2.6 times the measured."}, "notes": ["BoltzTraP2 interpolated the bands from 330 irreducible k-points. The sums over the Fermi surface are at 300 K, without spin–orbit coupling. The plasma frequency is Drude's, unscreened. All electrons are taken to have one mean free path λ, which isn't calculated. Correlations that make electrons heavier are left out.", "These are the figures of the magnetic order that is given, and can change much with that order.", "The remaining notes are on the crystal's structure and ground state.", "A crystal with this formula and space group has been made, but this one began from another, predicted structure, and needn't have the same arrangement of atoms.", "r²SCAN puts grey tin, the reference for Sn, about 0.1 eV per atom too far below white tin, the metal (against the real difference in Mehl et al., arXiv:2010.07168). So a metal's formation energy can be about 0.1 eV too high for each Sn atom, as our fit to measured intermetallics also finds, with a wide scatter. That changes its energy above the hull only where elemental Sn is a competing phase.", "r²SCAN can give a metal moments that are too large, or that the real one lacks, and can choose the wrong order.", "r²SCAN's large moments on Mn made several metals' volumes over 5% too large in our tests."], "caution": "The crystal's structure or ground state is in some doubt; see the notes after the results.", "values": {"plasma_frequency_eV": 3.67, "rms_fermi_velocity_1e5_m_per_s": 5.09, "resistivity_times_mean_free_path_1e-16_ohm_m2": 19.7, "lowest_plasma_frequency_eV": 3.28, "highest_plasma_frequency_eV": 3.85, "resistivity_times_mean_free_path_along_best_axis_1e-16_ohm_m2": 17.4, "resistivity_times_mean_free_path_along_worst_axis_1e-16_ohm_m2": 26.5}, "structure": {"cell": {"a": 6.701, "c": 11.579}, "sites": [["Mn", "4a", 0, 0, 0.25], ["Mn", "4c", 0, 0, 0], ["Sn", "16l", 0.1612, 0.6612, 0.1311]], "relaxed_in": "r²SCAN", "starting_structure": "a calculated one from the Alexandria database"}, "ground_state": {"method": "r²SCAN", "program": "dft", "energy_above_hull_meV_per_atom": 62, "magnetic_order": "antiferromagnetic"}, "notes_on_the_results": {"notes": ["The plasma frequency is 3.85 eV in the ab plane and 3.28 along c, with a root mean square of 3.67. On their own k-mesh, these sums have 0.43 states per eV and atom at the Fermi level.", "The resistivity times λ is 17.4 × 10⁻¹⁶ Ω m² in the ab plane and 26.5 along c, with a harmonic mean of 19.7.", "The remaining notes are on the crystal's structure and ground state.", "Another structure of this formula, a measured one (COD 2207460) in space group I4/mcm too but with its atoms arranged differently, lies 12 meV per atom below the crystal.", "In its magnetic order, a distortion shifts atoms by up to 0.03 Å, which is averaged out in the structure that is given."]}, "run_times": {"this_property": ["r²SCAN single point with band energies, 5 runs (12 atoms, 432 k-points, spin-polarised): from 41 s (bands at 49 k-points) to 3.5 min (bands at 320 k-points) on 16 vCPUs (Intel Xeon), summing to 9.1 min.", "BoltzTraP2, band interpolation and Boltzmann transport, 3 runs (12 atoms, 12 bands): from 6 s (49 irreducible k-points) to 10 s (330 irreducible k-points) on 4 vCPUs (AMD EPYC), summing to 22 s.", "Together these used 2.4 vCPU-hours."]}}